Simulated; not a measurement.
{"material": "amorphous La₀.₉Sc₀.₁O₁.₀₉N₀.₂₇ on 4H-SiC", "family": "amorphous insulators on GaN and silicon carbide", "design": {"channel": "4H-SiC", "host": "La", "guest": "Sc", "share": 0.1, "nitrogen": 0.2}, "what": "one cell of amorphous La₀.₉Sc₀.₁O₁.₀₉N₀.₂₇", "formula": "La35Sc4N11O42", "method": "Quenched from the melt with the learned potential PET-MAD, which also gave the vibrations, and relaxed with its cell in r²SCAN (our DFT code). The gap with vibrations is from one snapshot, so its difference from the gap at rest is noisy. A gap is at Γ. It passes over one filled level for every 20 anions, and up to as many empty ones that are spread over fewer than ten atoms. The optical permittivity is from r²SCAN in VASP.", "check_against_measurements": {"summary": "Barriers for holes were compared with 18 photoemission values from three groups, mostly of simple oxides on GaN. A change of insulator within one group's values was 0.63 eV off, against 1.03 eV for predicting no change, but among the metal oxides alone it was hardly better than predicting no change. Barriers for electrons failed the same check (1.6 eV off, no better than no change), and oxynitrides, the interface's own dipole and the other properties are unchecked.", "properties": {"barrier for holes": {"bar": "missed, with an error in a change of 0.63 eV, where 0.5 was allowed and predicting no change gives 1.03", "least_change_taken_as_resolved": "0.65 eV"}}, "failed": {"barrier for electrons": "an error in a change of 1.63 eV, against a bar of 0.50 and 1.60 for predicting no change"}}, "known_limit": "Against 12 measured cases on GaN and SiC, ten of this method's conduction edges were within about 0.8 eV, as often high as low. MgO's was about 3 eV too low, and that of an oxide of Al and Ti 1.5 eV too high. So a change in the barrier for electrons between insulators was no better than predicting none.", "caveats": ["By our own rule, a cell is partly crystallised if its cations' strongest Bragg peak is over half a perfect crystal's. Glassy ones have 0.15 to 0.4 of it, and some lie between.", "The hybrid's gaps of these glasses can miss those of real films by about 2 eV either way. Silica's is 9.9 eV against a measured 8.9 (Afanas'ev and Stesmans, 2000), and MgO's barriers on GaN are 2.3 eV for holes and 0.1 for electrons, against a measured 1.2 and 2.8 (Supardan and colleagues, 2019)."], "quench_ps": 13.8, "partly_crystallised": false, "density_g_cm3": 5.832, "optical_permittivity_zz": 4.874, "gap_ev": {"r2scan": 2.558, "hse06": 3.317, "dielectric_dependent_pbe0": 3.714, "dielectric_dependent_pbe0_with_vibrations": 3.34}, "cations": {"La": {"anions_around": 5.743, "median_bond_angstrom": 2.452}, "Sc": {"anions_around": 5.0, "median_bond_angstrom": 2.117}}, "largest_force_left_ev_angstrom": 0.054, "structure_from_learned_potential": {"lattice_angstrom": [[11.932, 0.0, 0.0], [0.0, 11.932, 0.0], [0.0, 0.0, 11.932]], "sites_fractional": [["Sc", 0.6321, 0.382, 0.8867], ["La", 0.7003, 0.7509, 0.3505], ["Sc", 0.5783, 0.6495, 0.7484], ["N", 0.3179, 0.8444, 0.5725], ["La", 0.9041, 0.6756, 0.5725], ["La", 0.5682, 0.171, 0.7164], ["O", 0.5084, 0.8173, 0.1027], ["O", 0.0969, 0.9912, 0.3624], ["La", 0.5243, 0.8897, 0.9011], ["Sc", 0.0604, 0.1225, 0.4983], ["La", 0.6463, 0.4436, 0.5575], ["La", 0.7408, 0.9165, 0.6863], ["N", 0.4615, 0.3727, 0.8893], ["N", 0.493, 0.077, 0.4081], ["La", 0.92, 0.9433, 0.2829], ["La", 0.7482, 0.1796, 0.0543], ["O", 0.515, 0.2959, 0.5769], ["La", 0.079, 0.4155, 0.8842], ["N", 0.717, 0.5852, 0.2147], ["O", 0.424, 0.0366, 0.9988], ["O", 0.6771, 0.8263, 0.5336], ["O", 0.0462, 0.9077, 0.9646], ["La", 0.2566, 0.9244, 0.9984], ["O", 0.4866, 0.4291, 0.3827], ["O", 0.7278, 0.1099, 0.6203], ["La", 0.1624, 0.8305, 0.4691], ["La", 0.0404, 0.93, 0.7731], ["O", 0.2582, 0.7263, 0.0454], ["O", 0.1147, 0.0059, 0.6048], ["La", 0.2978, 0.0159, 0.6974], ["O", 0.6666, 0.9921, 0.0234], ["La", 0.827, 0.623, 0.8209], ["La", 0.544, 0.0122, 0.1849], ["O", 0.0047, 0.2655, 0.58], ["La", 0.3498, 0.2075, 0.9436], ["O", 0.9092, 0.7933, 0.7342], ["N", 0.4639, 0.5583, 0.1278], ["La", 0.5942, 0.4136, 0.2209], ["O", 0.9442, 0.2623, 0.9157], ["O", 0.0643, 0.2257, 0.2042], ["O", 0.2013, 0.1918, 0.4172], ["N", 0.2324, 0.508, 0.7865], ["La", 0.3985, 0.2514, 0.4324], ["La", 0.1493, 0.3976, 0.1747], ["O", 0.8956, 0.0422, 0.1022], ["O", 0.0136, 0.7834, 0.189], ["N", 0.6827, 0.7994, 0.8407], ["O", 0.724, 0.6082, 0.6503], ["O", 0.8522, 0.6834, 0.0055], ["La", 0.1012, 0.4643, 0.6027], ["O", 0.7111, 0.3849, 0.0449], ["La", 0.3654, 0.5426, 0.9542], ["La", 0.8578, 0.5, 0.106], ["O", 0.2216, 0.6707, 0.3449], ["O", 0.4473, 0.699, 0.8532], ["O", 0.6785, 0.2091, 0.8764], ["O", 0.2188, 0.0603, 0.1284], ["O", 0.1974, 0.3103, 0.0128], ["O", 0.2784, 0.4258, 0.5232], ["La", 0.4934, 0.898, 0.5018], ["La", 0.852, 0.2241, 0.7431], ["O", 0.4944, 0.7433, 0.3684], ["O", 0.8758, 0.0275, 0.816], ["La", 0.3775, 0.3964, 0.7008], ["La", 0.9208, 0.327, 0.3941], ["La", 0.6903, 0.1329, 0.4026], ["La", 0.625, 0.6624, 0.0538], ["N", 0.0631, 0.5163, 0.05], ["La", 0.288, 0.6993, 0.7146], ["O", 0.5146, 0.9759, 0.7123], ["O", 0.3668, 0.1912, 0.7417], ["O", 0.1945, 0.0801, 0.8755], ["La", 0.8269, 0.9003, 0.9761], ["O", 0.647, 0.5555, 0.8778], ["O", 0.9751, 0.4463, 0.2516], ["La", 0.3865, 0.5784, 0.452], ["O", 0.9641, 0.5123, 0.4739], ["O", 0.9101, 0.1209, 0.4058], ["N", 0.4722, 0.5715, 0.6317], ["Sc", 0.1649, 0.1123, 0.2734], ["N", 0.9071, 0.7669, 0.4034], ["La", 0.064, 0.7143, 0.0243], ["O", 0.963, 0.501, 0.7469], ["N", 0.6261, 0.1921, 0.2093], ["La", 0.3742, 0.7135, 0.2043], ["O", 0.712, 0.9387, 0.2905], ["O", 0.7013, 0.358, 0.7213], ["La", 0.0239, 0.6356, 0.3143], ["O", 0.2379, 0.8627, 0.809], ["O", 0.7345, 0.334, 0.4135], ["La", 0.052, 0.1312, 0.0153], ["O", 0.1148, 0.6781, 0.59]]}, "structure_after_r2scan": {"lattice_angstrom": [[11.935, 0.188, -0.627], [0.188, 11.518, -0.206], [-0.627, -0.206, 12.192]], "sites_fractional": [["Sc", 0.6332, 0.3851, 0.8954], ["La", 0.6756, 0.7712, 0.3383], ["Sc", 0.5879, 0.652, 0.7614], ["N", 0.3009, 0.8234, 0.5383], ["La", 0.8861, 0.6958, 0.5607], ["La", 0.5608, 0.18, 0.7076], ["O", 0.5504, 0.8136, 0.1688], ["O", 0.0946, 0.9859, 0.3705], ["La", 0.5279, 0.9072, 0.8786], ["Sc", 0.0582, 0.1258, 0.4861], ["La", 0.6411, 0.452, 0.571], ["La", 0.7358, 0.9219, 0.6842], ["N", 0.4677, 0.3785, 0.8752], ["N", 0.4267, 0.0484, 0.3755], ["La", 0.9026, 0.9581, 0.289], ["La", 0.7211, 0.1649, 0.0695], ["O", 0.5067, 0.2916, 0.552], ["La", 0.1091, 0.3978, 0.8918], ["N", 0.7517, 0.5963, 0.22], ["O", 0.424, 0.0375, 0.0046], ["O", 0.6787, 0.8251, 0.5273], ["O", 0.058, 0.9114, 0.9753], ["La", 0.2603, 0.9299, 0.9915], ["O", 0.4022, 0.4274, 0.3162], ["O", 0.7236, 0.1226, 0.6228], ["La", 0.1354, 0.787, 0.4167], ["La", 0.0411, 0.9434, 0.7792], ["O", 0.2696, 0.7259, 0.0228], ["O", 0.0811, 0.0468, 0.6286], ["La", 0.2809, 0.0294, 0.6427], ["O", 0.6668, 0.9718, 0.0206], ["La", 0.8528, 0.6169, 0.8203], ["La", 0.5114, 0.0179, 0.1946], ["O", 0.0226, 0.2933, 0.5197], ["La", 0.3635, 0.2213, 0.9432], ["O", 0.916, 0.7939, 0.7404], ["N", 0.4921, 0.5744, 0.109], ["La", 0.585, 0.4164, 0.2208], ["O", 0.9423, 0.2823, 0.9656], ["O", 0.2048, 0.188, 0.2308], ["O", 0.2277, 0.1396, 0.4822], ["N", 0.2252, 0.5034, 0.7686], ["La", 0.3632, 0.258, 0.4117], ["La", 0.1948, 0.43, 0.1935], ["O", 0.8954, 0.0547, 0.1135], ["O", 0.0139, 0.7953, 0.222], ["N", 0.6844, 0.8048, 0.8304], ["O", 0.7304, 0.6114, 0.6621], ["O", 0.875, 0.6945, 0.0048], ["La", 0.0886, 0.4677, 0.5989], ["O", 0.7012, 0.375, 0.0589], ["La", 0.3683, 0.5492, 0.9514], ["La", 0.8859, 0.4539, 0.0683], ["O", 0.2162, 0.628, 0.2898], ["O", 0.4558, 0.7152, 0.846], ["O", 0.6786, 0.2028, 0.8788], ["O", 0.2838, 0.9252, 0.1887], ["O", 0.2749, 0.3775, 0.0318], ["O", 0.2618, 0.4262, 0.5135], ["La", 0.4774, 0.8838, 0.4964], ["La", 0.8447, 0.2344, 0.7755], ["O", 0.4893, 0.7122, 0.3792], ["O", 0.8735, 0.0359, 0.8221], ["La", 0.3734, 0.3982, 0.6917], ["La", 0.8938, 0.3426, 0.3768], ["La", 0.6777, 0.1463, 0.4137], ["La", 0.6473, 0.6699, 0.0595], ["N", 0.071, 0.5144, 0.0431], ["La", 0.2816, 0.7107, 0.7001], ["O", 0.5237, 0.9759, 0.6881], ["O", 0.3618, 0.1816, 0.7472], ["O", 0.1775, 0.1332, 0.9385], ["La", 0.836, 0.8992, 0.9667], ["O", 0.6779, 0.5561, 0.8854], ["O", 0.9901, 0.392, 0.2241], ["La", 0.3656, 0.5759, 0.4464], ["O", 0.9301, 0.5258, 0.4615], ["O", 0.8872, 0.1351, 0.3958], ["N", 0.4741, 0.5678, 0.6327], ["Sc", 0.2474, 0.0395, 0.3124], ["N", 0.8873, 0.7805, 0.3997], ["La", 0.0812, 0.7214, 0.0692], ["O", 0.9566, 0.4387, 0.7613], ["N", 0.6022, 0.203, 0.2139], ["La", 0.3853, 0.7215, 0.1993], ["O", 0.6982, 0.9715, 0.3115], ["O", 0.6886, 0.3589, 0.7325], ["La", 0.9332, 0.6259, 0.2849], ["O", 0.243, 0.895, 0.7872], ["O", 0.7024, 0.3548, 0.4085], ["La", 0.0563, 0.1445, 0.0711], ["O", 0.1021, 0.6795, 0.5757]]}, "run_times": ["r²SCAN and HSE06 on the channel's crystal in our DFT code (8 atoms): 8 s on 16 vCPUs (Intel Xeon).", "melt, quench and vibrations of the glass with PET-MAD, 6 runs (92 atoms): 1,493 to 1,580 s each on 4 vCPUs (AMD EPYC).", "r²SCAN relaxation of the glass in our DFT code, 6 runs (92 atoms): 249 to 747 s each on 16 vCPUs (AMD EPYC, Intel Xeon).", "levels of the glass in our DFT code, once with HSE06 and twice with dielectric-dependent PBE0, 6 runs (92 atoms): 270 to 1,005 s each on 16 vCPUs (AMD EPYC, Intel Xeon).", "melt and quench of the insulator on the channel with PET-MAD, 10 runs (271 atoms): 1,049 to 1,823 s each on 16 vCPUs (AMD EPYC).", "r²SCAN relaxation of the stack in our DFT code, 10 runs (367 atoms): 243 to 1,131 s each on 16 vCPUs (AMD EPYC, Intel Xeon)."]}